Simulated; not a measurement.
{"reaction": "[Hf(OH)₄(H₂O)₂] + C₉H₇NO ⇌ [Hf(C₉H₆NO)(OH)₃(H₂O)] + 2 H₂O", "what": "Exchange of hydroxide, oxide or water for C₉H₇NO, to give Hf(IV) with 1 × 8-hydroxyquinolinate, at a net charge of 0", "ligand": {"name": "8-hydroxyquinolinate", "as_a_neutral_molecule": "C₉H₇NO", "SMILES_without_its_movable_protons,_and_with_its_donors_numbered": "[O-:1]c1cccc2ccc[n:2]c12"}, "about": "An equilibrium in water at 25 °C and infinite dilution, of the sort that decides what wet etches, cleans and polishes dissolve and keep in solution. A complex here has one central atom, and is given in its lowest form found, with whatever number of bound waters that has. Ions and ligands are crossed to fill series, so many of these species would really precipitate, polymerise or react further, or form too slowly to be seen, and none of that is considered.", "series": ["Exchange of hydroxide, oxide or water for C₉H₇NO, to give M(IV) with 1 × 8-hydroxyquinolinate, at a net charge of 0", "Exchange of hydroxide, oxide or water for L, with a charge of 0, to give Hf(IV) with 1 × L, at a net charge of 0", "Exchange of hydroxide, oxide or water for C₉H₇NO, to give Hf(IV) with n × 8-hydroxyquinolinate, at a net charge of 0", "Exchange of hydroxide, oxide or water for C₉H₇NO, to give Hf(IV) with 1 × 8-hydroxyquinolinate, at a net charge of q"], "method": {"solvent": "There are two models of the water, both inside a continuum. The fuller one gives each solute 12 explicit outer waters, beyond any that are bound to its centre. The other has no outer waters. The continuum has no hydrogen bonds, and hydrates small or highly charged ions too weakly, so without outer waters a reaction that neutralises charge is often too favourable by many powers of ten.", "structures": "The learned potential OrbMol-v2, with a cheap continuum and corrections from DFT, searched the number of bound waters, the donors, the protons' places, the shape and the conformation. The lowest forms were then relaxed in B3LYP-D4 by PySCF, in C-PCM water with SMD's radii, with def2-SVP on H to F, def2-TZVP on heavier atoms (less the main groups' f functions), and diffuse functions on N, chalcogens and halogens. They were ranked by their free energy in ωB97M-V, the main method, less 8 kJ/mol for each bound water, which is our estimate of its gain from outer waters. The lowest was given outer waters, as were any close second and any likely form with one or two more bound waters, which may last only among outer ones. The lowest of those was then taken, by that method and the potential's vibrations, or by DFT's own where those were in doubt. It's used in every method. The model with no outer waters uses the form from which that cluster was begun, which needn't be its own lowest. Except under its clusters, a species is described below as it is with no outer waters.", "outer_waters": "The learned potential searched about 250 arrangements of the outer waters on that form, and B3LYP-D4 relaxed the whole of the likeliest cluster in which the solute keeps its protons and ligands. Its vibrations are from one-sided differences of DFT's forces, less the potential's estimate of their anharmonic error. A solute X has the chemical potential of X(H₂O)₁₂, less that of (H₂O)₁₂ at a twelfth of the liquid's concentration. One minimum so stands for the liquid's many arrangements. Bound waters may come off as it relaxes, which leaves more than 12 outer ones, and those further ones are subtracted at water's own chemical potential. The solute's conformation isn't searched again among the waters, so it may keep an inner hydrogen bond that they would really open. A free ligand, or an ion with only water's ligands, usually has the mean of two or three independent searches. Any CCSD(T) value with outer waters is ωB97M-V's, plus what CCSD(T) changes in the reaction without them, in which each proton is for this counted as H₃O⁺ less H₂O. There is none if a species has another form among the waters.", "free_energies": "All methods share the terms for nuclear motion: a rigid rotor with B3LYP-D4's unscaled harmonic vibrations, from differences of its forces, with Grimme's free-rotor entropy for modes under about 100 cm⁻¹. Small imaginary wavenumbers, which waters' nearly free turns often give, count as real. The terms include the spin's multiplicity and the symmetry number, which for a complex and its clusters is that of its donors on the nearest ideal polyhedron, halved if it's chiral and its ligand isn't. A linear complex has the whole molecule's, if that is larger. Other forms, conformers and orbital degeneracy aren't counted. Solutes are at 1 mol/L, and water is the pure liquid.", "stand_ins": "So it searched again, with a closed-shell element standing in for the centre, for the outer waters of [Hf(OH)₄(H₂O)₂], and for the outer waters of [Hf(C₉H₆NO)(OH)₃(H₂O)]. DFT relaxed both results with the real element, and the second was taken if it was clearly lower or a new form.", "energies": "Final energies are single points by PySCF, in the def2-TZVPD basis with density fitting, in SMD's continuum of water at 25 °C, with SMD18's radii for Br and I and at least 2 Å for each metal. Elements past Kr have def2's scalar-relativistic core potentials, and there is no other relativity, no spin–orbit coupling and no counterpoise correction. The second continuum is C-PCM, with 1.2 times the van der Waals radii (1.32 Å for H, and at least 2.4 Å for metals) and no surface tensions. The values in a vacuum are on the same structures. There most ions with two or more negative charges don't bind their last electrons, which only the basis holds in.", "water": "With outer waters, a water molecule's chemical potential is the step from (H₂O)₁₂ to (H₂O)₁₃, by the means of about 16 searches of each. Without them, it's that of one molecule in the continuum, at 55.34 mol/L.", "properties": "Charges, spins and Wiberg's bond orders are of ωB97M-V's orbitals in SMD, in intrinsic atomic orbitals that are built on the free atoms' Hartree–Fock orbitals. The frontier levels are that calculation's too, where the lowest empty one is often a diffuse state, and the dipole is about the centre of mass.", "tests": "Of 464 species that were searched again with twice the starts, 13 came out over 14 kJ/mol lower with outer waters, which is 2.5 powers of ten in a constant, and 13 as much higher. The largest fall was 25 kJ/mol. Of 925 searches of outer waters on ions that had several, 1 ended over 25 kJ/mol above their middle one, or the lower of two. Such a stray is left out, but wouldn't be noticed in a complex with a ligand, which nearly always has only one. In 189 reactions with no outer waters, ωB97M-V/def2-QZVPPD was 2.9 kJ/mol from the main method on average (4.2% of their free energies' mean size). In 189 reactions with no outer waters, ωB97M-V by Psi4 was 0.9 kJ/mol from the main method on average (1.3% of their free energies' mean size).", "runs": "The runs below include those on rival forms, whose warnings needn't apply to the forms that are used."}, "results": [{"model": "with 12 outer waters", "equation": "[Hf(OH)₄(H₂O)₂] + C₉H₇NO ⇌ [Hf(C₉H₆NO)(OH)₃(H₂O)] + 2 H₂O", "known_error": "We found too few measured constants of this sort to check it. As a rough guide, this is the check of our binding constants. Against 553 binding constants that were measured, or follow from measured constants, ωB97M-V's values with 12 outer waters were 2.5 powers of ten off on average (50% of their mean size), with a mean error of +1.8.", "scatter": "Independent searches of one solute's outer waters scatter by about 6 kJ/mol, which here is a standard deviation of about 1.3 in the value.", "log₁₀ K of exchange": {"ωB97M-V": 8.7, "PBE0-D3(BJ)": 9.5, "r²SCAN-D4": 8.2}, "agreement": "The 3 methods agree in sign, and span 1.3, or 15% of ωB97M-V's value. They share the structures and the model of the water, whose errors aren't in that spread."}, {"model": "with no outer waters", "equation": "[Hf(OH)₄(H₂O)₂] + C₉H₇NO ⇌ [Hf(C₉H₆NO)(OH)₃(H₂O)] + 2 H₂O", "known_error": "We found too few measured constants of this sort to check it. As a rough guide, this is the check of our binding constants. Against 553 binding constants that were measured, or follow from measured constants, ωB97M-V's values with no outer waters were 9.3 powers of ten off on average (185% of their mean size), with a mean error of +9.3.", "log₁₀ K of exchange": {"ωB97M-V": 7.3, "PBE0-D3(BJ)": 7.9, "r²SCAN-D4": 7.1, "LC-ωPBE-D3(BJ)": 8.3}, "agreement": "The 4 methods agree in sign, and span 1.2, or 16% of ωB97M-V's value. They share the structures and the model of the water, whose errors aren't in that spread.", "in_another_continuum": {"ωB97M-V in C-PCM": 8.1}}], "free_energy's_parts_kJ_per_mol": {"ωB97M-V energy in a vacuum": -71.9, "ωB97M-V SMD solvation": 36.4, "B3LYP-D4 nuclear motion, with spin and symmetry": -6.0, "total with no outer waters": -41.5, "ωB97M-V change to the model with outer waters": -8.1, "total with 12 outer waters": -49.5}, "species": [{"species": "[Hf(OH)₄(H₂O)₂]", "spin": "singlet", "coordination_number": 6, "shape": "distorted octahedral", "opposite_each_other": ["H₂O and OH", "H₂O and OH", "OH and OH"], "bonds_to_the_centre": [{"donor": "OH", "B3LYP-D4_lengths_Å": [2.021, 2.024, 2.038, 2.04], "ωB97M-V_bond_orders": [0.82, 0.81, 0.76, 0.76]}, {"donor": "H₂O", "B3LYP-D4_lengths_Å": [2.356, 2.368], "ωB97M-V_bond_orders": [0.29, 0.28]}], "ωB97M-V_charges_e": {"Hf": 1.69, "H₂O, on average": 0.17, "OH, on average": -0.51}, "most_positive_proton": {"on": "O", "ωB97M-V_charge_e": 0.435, "B3LYP-D4_bond_length_Å": 0.971}, "ωB97M-V_levels_eV": {"highest filled": -10.552, "lowest empty": 0.599}, "ωB97M-V_dipole_D": 15.72, "ωB97M-V_SMD_solvation_energy_kJ_per_mol": -217.2, "B3LYP-D4_zero_point_energy_kJ_per_mol": 253.5, "symmetry_number": 2, "searched": {"relaxations by the learned potential": 264, "constitutions ranked by DFT": 9, "forms that DFT began to relax": 6}, "other_forms": [{"form": "[Hf(OH)₄(H₂O)]", "spin": "singlet", "shape": "trigonal bipyramidal", "donors": {"OH": 4, "H₂O": 1}, "free_energy_above_it_with_no_outer_waters_kJ_per_mol": {"ωB97M-V": 10.7, "PBE0-D3(BJ)": 4.7, "r²SCAN-D4": 11.2, "LC-ωPBE-D3(BJ)": 7.1}}], "its_clusters_with_outer_waters": [{"hydrogen_bonds_given_to_the_outer_waters": 7, "hydrogen_bonds_taken_from_them": 5, "ωB97M-V_charge_on_them_e": 0.03, "B3LYP-D4_bonds_to_the_centre_Å": {"OH": [1.998, 2.036, 2.067, 2.097], "H₂O": [2.283, 2.369]}, "ωB97M-V_chemical_potential_less_that_with_no_outer_waters_kJ_per_mol": -18.2}, {"hydrogen_bonds_given_to_the_outer_waters": 8, "hydrogen_bonds_taken_from_them": 5, "ωB97M-V_charge_on_them_e": 0.0, "B3LYP-D4_bonds_to_the_centre_Å": {"OH": [2.013, 2.021, 2.071, 2.114], "H₂O": [2.293, 2.334]}, "ωB97M-V_chemical_potential_less_that_with_no_outer_waters_kJ_per_mol": -17.4}, {"hydrogen_bonds_given_to_the_outer_waters": 6, "hydrogen_bonds_taken_from_them": 4, "ωB97M-V_charge_on_them_e": 0.13, "B3LYP-D4_bonds_to_the_centre_Å": {"OH": [2.0, 2.057, 2.061, 2.087], "H₂O": [2.28, 2.326]}, "ωB97M-V_chemical_potential_less_that_with_no_outer_waters_kJ_per_mol": -18.5}]}, {"species": "C₉H₇NO", "spin": "singlet", "the_ligands'_movable_protons_are_on": {"phenolic O": 1}, "most_positive_proton": {"on": "O", "ωB97M-V_charge_e": 0.407, "B3LYP-D4_bond_length_Å": 0.98}, "ωB97M-V_most_negative_donor's_charge_e": -0.56, "ωB97M-V_levels_eV": {"highest filled": -8.234, "lowest empty": 0.318}, "ωB97M-V_dipole_D": 4.21, "ωB97M-V_SMD_solvation_energy_kJ_per_mol": -22.0, "B3LYP-D4_zero_point_energy_kJ_per_mol": 367.7, "symmetry_number": 1, "searched": {"relaxations by the learned potential": 132, "constitutions ranked by DFT": 2, "forms that DFT began to relax": 4}, "its_clusters_with_outer_waters": [{"hydrogen_bonds_given_to_the_outer_waters": 1, "hydrogen_bonds_taken_from_them": 3, "ωB97M-V_charge_on_them_e": -0.1, "ωB97M-V_chemical_potential_less_that_with_no_outer_waters_kJ_per_mol": 27.9}, {"hydrogen_bonds_given_to_the_outer_waters": 1, "hydrogen_bonds_taken_from_them": 4, "ωB97M-V_charge_on_them_e": -0.1, "ωB97M-V_chemical_potential_less_that_with_no_outer_waters_kJ_per_mol": 25.1}, {"hydrogen_bonds_given_to_the_outer_waters": 1, "hydrogen_bonds_taken_from_them": 3, "ωB97M-V_charge_on_them_e": -0.1, "ωB97M-V_chemical_potential_less_that_with_no_outer_waters_kJ_per_mol": 20.0}]}, {"species": "[Hf(C₉H₆NO)(OH)₃(H₂O)]", "spin": "singlet", "coordination_number": 6, "shape": "distorted octahedral", "opposite_each_other": ["H₂O and OH", "OH and phenolic O of C₉H₆NO", "OH and ring N of C₉H₆NO"], "bonds_to_the_centre": [{"donor": "phenolic O of C₉H₆NO", "B3LYP-D4_lengths_Å": [2.111], "ωB97M-V_bond_orders": [0.56]}, {"donor": "ring N of C₉H₆NO", "B3LYP-D4_lengths_Å": [2.406], "ωB97M-V_bond_orders": [0.31]}, {"donor": "OH", "B3LYP-D4_lengths_Å": [2.01, 2.014, 2.025], "ωB97M-V_bond_orders": [0.85, 0.82, 0.81]}, {"donor": "H₂O", "B3LYP-D4_lengths_Å": [2.348], "ωB97M-V_bond_orders": [0.28]}], "ωB97M-V_charges_e": {"Hf": 1.69, "C₉H₆NO": -0.42, "OH, on average": -0.48, "H₂O": 0.17}, "most_positive_proton": {"on": "O", "ωB97M-V_charge_e": 0.438, "B3LYP-D4_bond_length_Å": 0.971}, "ωB97M-V_levels_eV": {"highest filled": -8.047, "lowest empty": 0.039}, "ωB97M-V_dipole_D": 11.85, "ωB97M-V_SMD_solvation_energy_kJ_per_mol": -141.2, "B3LYP-D4_zero_point_energy_kJ_per_mol": 499.8, "symmetry_number": 0.5, "searched": {"relaxations by the learned potential": 176, "constitutions ranked by DFT": 26, "forms that DFT began to relax": 9}, "other_forms": [{"form": "[Hf(C₉H₆NO)(OH)₃(H₂O)₂]", "spin": "singlet", "shape": "octahedral", "donors": {"phenolic O of C₉H₆NO": 1, "H₂O": 2, "OH": 3}, "free_energy_above_it_with_no_outer_waters_kJ_per_mol": {"ωB97M-V": 22.7, "PBE0-D3(BJ)": 17.6, "r²SCAN-D4": 14.2, "LC-ωPBE-D3(BJ)": 22.8}}, {"form": "[Hf(C₉H₇NO)(OH)₄(H₂O)]", "spin": "singlet", "shape": "octahedral", "donors": {"phenolic O of C₉H₇NO": 1, "H₂O": 1, "OH": 4}, "the_ligands'_movable_protons_are_on": {"ring N": 1}, "free_energy_above_it_with_no_outer_waters_kJ_per_mol": {"ωB97M-V": 28.6, "PBE0-D3(BJ)": 24.3, "r²SCAN-D4": 17.9, "LC-ωPBE-D3(BJ)": 28.0}}], "B3LYP-D4_harmonic_wavenumbers_cm⁻¹": "45 57 91 106 122 132 148 149 160 163 174 182 191 202 208 227 264 278 293 324 385 394 402 425 452 486 502 521 530 531 547 573 585 612 634 664 761 776 814 816 868 916 923 987 1012 1031 1061 1082 1120 1142 1180 1243 1256 1308 1362 1410 1438 1444 1501 1541 1570 1630 1637 1660 3182 3193 3195 3202 3205 3220 3750 3829 3834 3840 3858", "B3LYP-D4_atoms_Å": "Hf 0.000 0.000 0.000; O -1.496 -1.092 1.013; C -1.469 -2.414 1.152; C -2.439 -3.156 1.815; C -2.326 -4.566 1.904; C -1.264 -5.251 1.344; C -0.251 -4.526 0.659; C 0.883 -5.118 0.043; C 1.809 -4.321 -0.600; C 1.614 -2.922 -0.633; N 0.568 -2.337 -0.067; C -0.361 -3.110 0.570; H -3.290 -2.641 2.265; H -3.107 -5.119 2.432; H -1.186 -6.337 1.417; H 1.010 -6.203 0.085; H 2.688 -4.749 -1.083; H 2.335 -2.273 -1.135; O -0.625 1.828 0.608; O 1.000 -0.245 2.110; O -0.844 -0.010 -1.825; O 1.893 0.336 -0.599; H 1.720 0.362 2.348; H -1.780 -0.188 -1.989; H 2.719 -0.123 -0.399; H -0.484 2.189 1.494; H 0.412 -0.283 2.882", "its_clusters_with_outer_waters": [{"hydrogen_bonds_given_to_the_outer_waters": 5, "hydrogen_bonds_taken_from_them": 6, "ωB97M-V_charge_on_them_e": -0.11, "B3LYP-D4_bonds_to_the_centre_Å": {"phenolic O of C₉H₆NO": [2.132], "ring N of C₉H₆NO": [2.381], "OH": [2.029, 2.04, 2.043], "H₂O": [2.264]}, "ωB97M-V_chemical_potential_less_that_with_no_outer_waters_kJ_per_mol": -19.8}], "the_first_cluster's_B3LYP-D4_atoms_Å": "Hf 0.000 0.000 0.000; O -1.760 -0.837 0.865; C -2.043 -2.137 0.799; C -3.178 -2.723 1.342; C -3.399 -4.116 1.201; C -2.508 -4.933 0.530; C -1.333 -4.367 -0.035; C -0.349 -5.102 -0.746; C 0.760 -4.454 -1.254; C 0.898 -3.062 -1.057; N -0.005 -2.347 -0.401; C -1.107 -2.970 0.108; H -3.900 -2.101 1.874; H -4.303 -4.548 1.639; H -2.688 -6.004 0.426; H -0.480 -6.179 -0.884; H 1.531 -4.994 -1.803; H 1.765 -2.525 -1.446; O -0.277 1.858 0.794; O 0.870 -0.665 1.981; O -0.870 0.351 -1.815; O 1.924 0.003 -0.642; H 1.843 -0.487 2.082; H -1.735 0.812 -1.803; H 2.644 -0.237 -0.032; H -0.852 2.018 1.573; H 0.393 -0.352 2.800; O -2.119 2.106 2.873; H -2.426 2.930 3.280; H -2.845 1.798 2.266; O -0.522 0.228 4.086; H -1.071 -0.470 4.474; H -1.160 0.886 3.716; O 1.856 3.539 0.916; H 1.089 2.909 0.923; H 1.451 4.421 0.756; O -3.189 2.024 -1.469; H -2.562 2.781 -1.361; H -3.826 2.298 -2.145; O -3.778 0.982 1.059; H -3.685 1.429 0.189; H -3.116 0.250 1.005; O -1.104 3.760 -0.987; H -0.581 3.494 -1.782; H -0.819 3.090 -0.311; O 2.740 2.464 -1.517; H 2.507 2.975 -0.709; H 2.507 1.539 -1.254; O 0.415 5.787 0.114; H -0.108 6.244 0.790; H -0.213 5.150 -0.309; O 3.497 -0.172 1.820; H 4.139 -0.699 2.319; H 3.706 0.778 2.022; O 3.905 2.467 2.335; H 4.733 2.801 1.957; H 3.187 2.939 1.842; O -1.475 -1.790 -3.431; H -1.235 -1.045 -2.826; H -1.603 -2.550 -2.844; O 0.389 2.566 -3.004; H 1.266 2.599 -2.552; H -0.005 1.723 -2.680"}], "run_times": ["a search by a learned potential (OrbMol-v2, with a cheap continuum), with single points by B3LYP-D4 in C-PCM water in PySCF, 3 runs (3 to 18 atoms): 18 to 167 s each on 8 vCPUs (AMD EPYC).", "relaxation of the likeliest forms by B3LYP-D4 in C-PCM water, in PySCF, 2 runs (18 atoms): 138 to 314 s each on 8 vCPUs (AMD EPYC).", "a search by a learned potential (OrbMol-v2, with a cheap continuum), with single points and forces by B3LYP-D4 in C-PCM water in PySCF, 2 runs (21 to 36 atoms): 214 to 1,939 s each on 8 vCPUs (AMD EPYC, Intel Xeon).", "relaxation of the likeliest forms by B3LYP-D4 in C-PCM water, in PySCF (3 atoms): 17 s on 4 vCPUs (AMD EPYC).", "vibrations by B3LYP-D4 in C-PCM water, in PySCF, 2 runs (3 to 12 atoms): 5 to 464 s each on 4 vCPUs (AMD EPYC).", "def2-TZVPD single points in PySCF, in four functionals in SMD water, and in ωB97M-V also in C-PCM and a vacuum, 7 runs (3 to 18 atoms): 11 to 536 s each on 4 vCPUs (AMD EPYC).", "vibrations by B3LYP-D4 in C-PCM water, in PySCF, 5 runs (15 to 30 atoms): 211 to 1,891 s each on 16 vCPUs (AMD EPYC, Intel Xeon).", "a search for forms with more bound waters by a learned potential (OrbMol-v2, with a cheap continuum), with single points by B3LYP-D4 in C-PCM water in PySCF, 2 runs (21 to 33 atoms): 96 to 292 s each on 8 vCPUs (AMD EPYC).", "a search of outer waters by a learned potential (OrbMol-v2, with a cheap continuum), 7 runs (51 to 63 atoms): 575 to 1,456 s each on 32 vCPUs (AMD EPYC, Intel Xeon).", "relaxation with outer waters by B3LYP-D4 in C-PCM water, in PySCF, 9 runs (51 to 54 atoms): 560 to 1,146 s each on 16 vCPUs (AMD EPYC, Intel Xeon).", "a search of outer waters by a learned potential (OrbMol-v2, with a cheap continuum), with a closed-shell stand-in for the centre, 4 runs (51 to 63 atoms): 645 to 1,184 s each on 32 vCPUs (AMD EPYC, Intel Xeon).", "vibrations with outer waters by B3LYP-D4 in C-PCM water, in PySCF, 16 runs (51 to 63 atoms): 1,415 to 5,518 s each on 32 vCPUs (AMD EPYC, Intel Xeon).", "def2-TZVPD single points in PySCF, in three functionals in SMD water, 3 runs (51 atoms): 943 to 1,152 s each on 16 vCPUs (AMD EPYC, Intel Xeon).", "def2-TZVPD single points in PySCF, in three functionals in SMD water, 4 runs (54 to 63 atoms): 693 to 1,589 s each on 32 vCPUs (AMD EPYC).", "relaxation of the likeliest forms by B3LYP-D4 in C-PCM water, in PySCF (30 atoms): 1,248 s on 16 vCPUs (AMD EPYC).", "def2-TZVPD single points in PySCF, in four functionals in SMD water, and in ωB97M-V also in C-PCM and a vacuum, 4 runs (27 to 30 atoms): 1,012 to 1,826 s each on 8 vCPUs (AMD EPYC).", "relaxation with outer waters by B3LYP-D4 in C-PCM water, in PySCF, 2 runs (63 atoms): 644 to 1,159 s each on 32 vCPUs (AMD EPYC, Intel Xeon)."]}